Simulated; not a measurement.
{"formula": "ZnNiAlO4", "space_group": "C2/c", "property": "lattice thermal conductivity", "of": {"temperature_K": 600}, "method": {"name": "the phonons' Boltzmann equation with three-phonon, four-phonon and isotope scattering but none by spins, and wave-like tunnelling between branches, on forces from r²SCAN+U", "program": "The DFT code, phono3py 4.13 and FourPhonon 1.3, with our own scripts for the force constants", "known_error": "In our test of r²SCAN near 300 K on 44 crystals that are bonded in three dimensions, it lay typically 13% above single crystals' measured values and 50% above polycrystals', and one in ten was off by a factor of 2. None of those was a metal or a magnet, or held hydrogen."}, "notes": ["The conductivity is a mean over directions, for the perfect lattice as it is at 0 K, whether or not that survives to this temperature.", "The force constants were fitted to the forces in 50 randomly displaced supercells, with Born charges found by perturbation theory with PBEsol+U, on the crystal as relaxed in that, with a U of 6.2 eV on Ni.", "The forces are those of the antiferromagnetic state that was calculated, at 0 K. Heat that the spins carry is left out, and so is their scattering of phonons. That scattering would lower the lattice's part, above all where the spins are disordered. In our test at 300 K, MnF₂, MnO and MnTe, and NiO and Fe₂O₃ with a U, came out at 0.7 to 1.4 times their measured conductivities, but Cr₂O₃ at 3.4 times.", "The strongest bonds set the cubic forces' share, which says little of a loosely held atom.", "The carriers' medians are weighted by the heat that each mode carries, and that of the free path needn't be the product of the other two. These medians follow whichever modes still carry the heat, so more scattering can raise them.", "Branches are counted from the lowest at each wavevector.", "The phonons' mesh has 450 wavevectors, and a listed mode's share of the heat is that of all its equivalent wavevectors together. The modes nearest Γ also stand for the longer waves that the mesh misses, so their shares, and those of the lowest frequencies, depend on the mesh.", "Tunnelling between branches is in the conductivity, and is left out of the shares of the heat and of the medians.", "The crystal is taken as perfectly ordered, and any mixing of its elements on one kind of site, as in a solid solution, would usually lower the conductivity, and greatly if their masses differ widely.", "An element's sites are numbered in the order in which the structure lists them.", "The heat capacity and the diffusivity too are the vibrations' alone.", "Wavevectors q are in the reciprocal axes of the conventional cell.", "The remaining notes are on the crystal's structure and ground state.", "In our tests on oxides, the gap in r²SCAN with a U missed measured ones by 0.5 eV on average, and was about as often too wide as too narrow.", "r²SCAN+U can choose the wrong magnetic order, or give one to a crystal that really has none.", "With a U, an order of the d orbitals can distort a crystal far more than it really does."], "caution": "The crystal's structure or ground state is in some doubt; see the notes after the results.", "values": {"conductivity_W_per_m_K": 11, "conductivity_by_axis_W_per_m_K": {"a": 12, "b": 11, "c": 12}, "principal_conductivities_W_per_m_K": [10, 11, 12], "isotopically_pure_conductivity_W_per_m_K": 11, "conductivity_in_100_nm_grains_W_per_m_K": 7.3, "conductivity_by_axis_within_one_100_nm_grain_W_per_m_K": {"a": 8.0, "b": 7.3, "c": 7.7}, "frequency_below_which_heat_is_carried_in_100_nm_grains_cm-1": {"50%": 111, "90%": 312}, "percent_of_heat_by_the_lowest_three_branches_in_100_nm_grains": 74, "lattice_thermal_diffusivity_mm2_per_s": 2.9, "isochoric_heat_capacity_MJ_per_m3_K": 3.92, "heat_carriers": {"median_free_path_nm": 43, "median_speed_km_per_s": 4.1, "median_lifetime_ps": 9.1, "percent_of_heat_capacity_that_carries_half_the_heat": 0.66}, "frequency_below_which_heat_is_carried_cm-1": {"50%": 89, "90%": 254}, "percent_of_heat_by_frequency_cm-1": {"0 to 50": 19, "50 to 100": 38, "100 to 150": 25, "150 to 200": 3, "200 to 250": 4, "250 to 300": 4, "300 to 350": 1, "350 to 400": 1, "over 400": 4}, "percent_of_heat_by_branch": {"1": 26, "2": 35, "3": 21, "4": 1, "5": 1, "6": 1, "7 to 42": 15}, "modes_that_carry_the_most_heat": [{"branch": 1, "at": "q = (1/5, 0, −1/9)", "equivalent_wavevectors": 2, "frequency_cm-1": 39, "speed_km_per_s": 4.7, "lifetime_ps": 58, "percent_of_heat": 2.9}, {"branch": 1, "at": "q = (0, 0, 1/9)", "equivalent_wavevectors": 2, "frequency_cm-1": 41, "speed_km_per_s": 4.5, "lifetime_ps": 59, "percent_of_heat": 2.9}, {"branch": 2, "at": "q = (1/5, 0, −1/9)", "equivalent_wavevectors": 2, "frequency_cm-1": 41, "speed_km_per_s": 4.7, "lifetime_ps": 56, "percent_of_heat": 2.9}, {"branch": 2, "at": "q = (0, 1/5, 0)", "equivalent_wavevectors": 2, "frequency_cm-1": 40, "speed_km_per_s": 4.7, "lifetime_ps": 46, "percent_of_heat": 2.4}, {"branch": 2, "at": "q = (0, 1/5, 1/9)", "equivalent_wavevectors": 4, "frequency_cm-1": 57, "speed_km_per_s": 4.6, "lifetime_ps": 28, "percent_of_heat": 2.4}, {"branch": 2, "at": "q = (0, 0, 1/9)", "equivalent_wavevectors": 2, "frequency_cm-1": 41, "speed_km_per_s": 4.5, "lifetime_ps": 46, "percent_of_heat": 2.4}, {"branch": 2, "at": "q = (1/5, 1/5, −1/9)", "equivalent_wavevectors": 4, "frequency_cm-1": 54, "speed_km_per_s": 4.5, "lifetime_ps": 28, "percent_of_heat": 2.4}, {"branch": 3, "at": "q = (1/5, 1/5, −1/9)", "equivalent_wavevectors": 4, "frequency_cm-1": 92, "speed_km_per_s": 7.2, "lifetime_ps": 11, "percent_of_heat": 2.4}], "heat_capacity_weighted_anharmonic_linewidth_percent_of_frequency": 2.1, "cubic_forces_at_classical_thermal_displacements_percent_of_harmonic": 20, "four_phonon_percent_of_heat_carrying_phonons_scattering": 6, "tunnelling_percent_of_conductivity": 6}, "structure": {"cell": {"a": 8.001, "b": 8.002, "c": 5.756, "beta": 133.04}, "sites": [["Zn", "4e", 0, 0.3816, 0.25], ["Ni", "4c", 0.25, 0.25, 0], ["Al", "4a", 0, 0, 0], ["O", "8f", 0.0113, 0.2339, 0.9935], ["O", "8f", 0.2181, 0.0119, 0.9595]], "relaxed_in": "r²SCAN+U (U = 2.4 eV on Ni)", "starting_structure": "a guess, made by putting other elements into a structure that a learned potential had relaxed, and scaling its cell"}, "ground_state": {"method": "r²SCAN+U", "program": "dft", "energy_above_hull_meV_per_atom": 0, "magnetic_order": "antiferromagnetic", "kind_of_order_is_decided_in_this_method": false}, "notes_on_the_results": {"notes": ["The direction of the lowest principal value lies 9° from the normal to a and b.", "The conductivity would be 6% higher without four-phonon scattering, and unchanged in the relaxation-time approximation.", "Our own correction for the longest sound waves, which phono3py's mesh samples poorly, gives 16% of the conductivity.", "The grains' walls are taken to scatter every phonon. The conductivity in grains includes 0.71 W/(m K) of tunnelling, which was calculated again with the walls' scattering added to the modes' widths. The values by axis within one grain include tunnelling.", "Tunnelling isn't calculated again for the mean values without four-phonon scattering and with one isotope of each element, but is held at 0.71 W/(m K).", "By the fitted force constants, the lowest optical mode at Γ is 180 cm⁻¹, moving the atoms mostly along a, with 93% of its kinetic energy on Zn; and the lowest mode of the waves that double the cell, at q = (1/2, 1/2, 0), is 101 cm⁻¹, with 31% of its kinetic energy on Zn, 31% on O (16% on O1 and 14% on O2), 20% on Al and 18% on Ni. A mode can be low because its atoms are heavy, so these shares needn't show which atom is held most loosely.", "A separate calculation of its harmonic spectrum, by frozen waves, found no imaginary mode at its own wavevectors.", "The remaining notes are on the crystal's structure and ground state.", "The crystal's relaxation began in space group Imma with 14 atoms in the primitive cell, and didn't keep that symmetry.", "Against the structure on which the magnetic orders were first compared, the lowest one's relaxation strains the crystal by up to 3.0% and shifts atoms by up to 0.07 Å."]}, "run_times": {"this_property": ["Drawing of randomly displaced supercells: 3 s on 4 vCPUs (AMD EPYC).", "r²SCAN+U single point, 54 runs (spin-polarised): from 52 s (84 atoms, 18 k-points) to 7.7 min (140 atoms, 36 k-points) on 16 vCPUs, summing to 2.5 h.", "PBEsol+U single point, 2 runs (28 atoms, 32 k-points, spin-polarised): 22 to 24 s each on 4 vCPUs (AMD EPYC).", "PBEsol+U single point, 3 runs (spin-polarised): from 11 s (14 atoms, 300 k-points) to 54 s (28 atoms, 150 k-points) on 16 vCPUs, summing to 97 s.", "PBEsol+U search for the lowest filling of the orbitals (28 atoms, 8 k-points, spin-polarised, light settings): 12 s on 4 vCPUs (AMD EPYC).", "PBEsol+U relaxation (28 atoms, 72 k-points, spin-polarised, 9 steps): 55 s on 16 vCPUs (AMD EPYC).", "PBEsol+U single point with band energies, 3 runs (14 atoms, 300 k-points, spin-polarised): from 14 s (bands at 23 k-points) to 22 s (bands at 456 k-points) on 16 vCPUs (AMD EPYC), summing to 51 s.", "PBEsol+U DFPT permittivity and Born charges with their ground state (14 atoms, 300 k-points, 672-point k-mesh for the density and further k-points of its own for the field's response, spin-polarised): 4.6 min on 16 vCPUs (AMD EPYC).", "phono3py and FourPhonon, phonon Boltzmann transport with three-phonon scattering and randomly sampled four-phonon processes, after a fit of force constants to given forces (14 atoms, 450 three-phonon q-points): 6.8 min on 16 vCPUs (AMD EPYC).", "Together these used 44 vCPU-hours."]}}